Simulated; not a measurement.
{"material": "amorphous SiO₂/largely crystalline HfO₂ with an oxide layer of 75% Lu and 25% P", "family": "dipole layers between amorphous silica and largely crystalline hafnia", "design": {"dopant": "Lu", "codopant": "P", "share": 25}, "added_cations_1e14_per_cm2": {"Lu": 5.44, "P": 1.81}, "method": "Learned potentials made this structure. NEP89 quenched the two films, and PET-MAD relaxed them, and then, with every mass set to 25 u, melted the middle of the stack at 5000 K, held it at 3200 K for 4.5 ps, cooled it to 1400 K in 9 ps and then to 100 K, and relaxed it. r²SCAN at 500 eV (PAW, Γ point, dipole correction) then relaxed it for up to 12 steps, towards 0.12 eV/Å. Atoms tagged 0 stayed where the potentials put them, and those tagged 2 moved as one body. The undoped stacks' and crystalline oxides' values were calculated beforehand in the DFT code, with the same PAW files. A threshold shift is the vacuum step of a blank, which is the same stack with a layer of HfO₂, less this stack's. In trials with P alone, no chain of bonds joined the silica to the hafnia in 3 of 16 cells. The shift of such a cell is that of two separate faces with the oxide between them, and not of a bonded gate stack.", "check_against_measurements": "This method missed its check: for six elements, differences between mean shifts were 0.32 V off, where 0.25 was allowed and predicting no change gives 0.44. That supports a large change's direction, and not its size. The other quantities are unchecked. No measured shift was compared for Lu. No measured shift was compared for P.", "limits": "There is no silicon channel, gate metal or fixed charge, and the layer was put at the interface by hand. The potentials have no explicit long-range electrostatics. PET-MAD's energies favour large dipoles more than r²SCAN's do, so it probably exaggerates differences between layers. The slab's free faces can set its gap. The melt's height is fixed by an assumed volume for each oxide, which the added thickness mostly repeats.", "note": "This is one small glass. Its step scatters from glass to glass by 0.6 to 1.2 V, depending on the layer, so only the mean of many is a prediction. A state's shares are as the DFT code divides it among the atoms, and another division would give other shares.", "zero_of_the_shifts": "The blank only adds HfO₂ to HfO₂, which should shift nothing, yet its vacuum step lies 0.26 ± 0.05 V from that of the stack with no layer, for an unknown cause. So the zero of these shifts is unsure by about that much, and those from the blank were mostly more negative than the measured ones.", "threshold_shift_of_all_cells_V": {"mean": -0.301, "standard_error": 0.088, "cells": 125, "mean_from_the_stack_with_no_layer": -0.046}, "r2SCAN": {"vacuum_step_hafnia_less_silica_eV": -1.635, "slab_gap_eV": 3.611, "highest_filled_state_shares": {"O": 0.94, "Si": 0.03, "Hf": 0.0, "Lu": 0.03, "P": 0.0}, "lowest_empty_state_shares": {"O": 0.48, "Si": 0.51, "Hf": 0.0, "Lu": 0.0, "P": 0.0}, "threshold_shift_V": 0.064, "largest_force_left_eV_per_angstrom": 0.086, "dopants": {"Lu": {"effective_coordination_number": 5.38, "oxygen_bond_angstrom": 2.25, "share_of_its_oxygens_on_Si": 0.38, "share_of_its_oxygens_on_Hf": 0.46}, "P": {"effective_coordination_number": 3.89, "oxygen_bond_angstrom": 1.537, "share_of_its_oxygens_on_Si": 0.25, "share_of_its_oxygens_on_Hf": 0.25}}, "Si_O_Si_bridges": 42, "oxygens_on_one_Si": 11, "O_O_bonds": 0}, "structure_from_the_learned_potentials": {"cell_angstrom": [10.5, 10.5, 29.0], "elements": "O Si Si O O Si Si O O Si O O O O O O Si Si O O O O O Si O O O O O Si O O Si Si Si O O O O O Si O Si O O Si O Si O O O O O O Si Si Si O Si O Si O O O O O Si Si Si O O O O O O O Hf O O Hf Hf O Hf O Hf O O Hf O O O Hf O O Hf O Hf O O Hf O O O O Hf O O O Hf Hf O O O Hf O Hf O Hf O O O Hf O Hf O Hf O O O Hf O O Hf O O Hf O Hf O O O Hf O O Lu O Lu O O O O P Lu O Lu O Lu O O O O O P Lu O O", "tags": "0111011010010010000011001111000001011000110100110100011000110100110110001221211212112121121222211112112222122112222121112112211212111221221121221111111111111111111111", "positions_angstrom": [[3.617, 1.126, 7.255], [6.915, 0.986, 13.763], [6.399, 1.426, 10.635], [7.515, 0.739, 9.717], [2.63, 7.328, 5.428], [9.283, 4.434, 12.448], [3.492, 1.146, 11.037], [6.095, 4.151, 5.665], [6.747, 7.771, 12.361], [1.507, 3.139, 6.051], [9.418, 0.23, 5.882], [1.942, 8.086, 9.966], [2.141, 4.634, 5.812], [0.182, 6.115, 5.874], [8.455, 1.232, 14.171], [10.441, 2.784, 5.718], [6.279, 2.517, 5.855], [1.749, 6.162, 6.204], [7.219, 9.412, 6.733], [8.988, 1.961, 7.805], [6.166, 2.93, 10.045], [6.819, 1.415, 12.203], [2.459, 2.173, 5.154], [8.832, 9.543, 6.834], [5.681, 7.474, 15.805], [4.323, 8.299, 10.958], [8.42, 7.18, 10.595], [2.212, 8.33, 12.727], [9.32, 8.074, 6.438], [2.61, 7.685, 8.524], [4.846, 8.746, 6.195], [6.202, 2.205, 7.454], [6.778, 5.261, 6.655], [7.661, 8.643, 13.396], [9.443, 6.507, 6.81], [10.03, 0.947, 10.323], [6.619, 9.835, 13.939], [1.699, 2.822, 7.646], [9.465, 6.393, 8.441], [7.808, 2.2, 5.403], [2.192, 9.361, 14.029], [7.794, 5.144, 12.088], [3.26, 8.761, 5.971], [1.312, 0.232, 13.817], [5.09, 1.649, 5.138], [9.194, 1.832, 6.18], [2.758, 1.832, 9.778], [2.774, 8.72, 11.246], [9.324, 9.931, 8.333], [10.146, 5.175, 10.98], [3.969, 6.852, 8.837], [2.619, 8.9, 7.449], [6.53, 4.688, 8.155], [8.952, 9.362, 12.839], [7.188, 6.509, 11.49], [3.077, 2.262, 8.282], [6.088, 8.315, 7.101], [6.265, 6.781, 6.611], [9.486, 6.199, 10.0], [2.604, 10.306, 11.235], [3.602, 1.123, 5.624], [5.729, 1.625, 14.711], [8.343, 5.433, 6.311], [1.749, 6.509, 7.812], [4.974, 0.668, 10.535], [7.843, 6.182, 16.559], [5.746, 3.326, 8.532], [9.036, 0.855, 9.091], [5.108, 7.475, 9.796], [5.972, 8.356, 8.734], [3.092, 10.142, 5.121], [4.138, 3.494, 8.382], [4.188, 9.94, 19.805], [0.299, 8.089, 21.855], [0.348, 9.84, 23.81], [9.044, 1.099, 18.261], [1.714, 9.839, 22.335], [6.464, 4.519, 18.222], [6.29, 5.186, 14.984], [6.963, 2.832, 22.354], [0.003, 8.112, 19.785], [5.552, 1.087, 21.865], [7.918, 2.903, 18.543], [6.546, 8.072, 18.318], [9.554, 4.583, 23.446], [1.455, 6.418, 20.131], [8.407, 9.836, 23.876], [0.026, 4.566, 19.763], [1.551, 1.058, 18.203], [8.074, 4.582, 22.067], [3.725, 7.955, 18.24], [6.963, 6.333, 22.353], [3.15, 9.837, 23.87], [8.408, 6.336, 23.875], [1.714, 2.838, 22.333], [7.453, 10.209, 16.64], [5.205, 8.043, 19.767], [3.984, 0.045, 17.086], [8.073, 3.002, 16.434], [6.966, 9.834, 22.349], [1.482, 9.737, 20.15], [6.717, 9.948, 20.12], [5.593, 2.832, 23.826], [5.547, 4.582, 21.867], [1.713, 6.339, 22.335], [2.829, 8.089, 22.051], [6.633, 6.338, 20.234], [8.077, 8.084, 22.062], [9.553, 8.085, 23.445], [5.115, 4.412, 19.735], [4.13, 6.227, 20.022], [5.548, 8.078, 21.867], [8.407, 2.832, 23.879], [9.555, 1.085, 23.444], [5.594, 6.33, 23.826], [2.755, 9.812, 18.39], [0.297, 4.587, 21.854], [5.331, 1.183, 19.734], [7.797, 7.423, 14.526], [9.493, 9.861, 19.974], [0.35, 2.838, 23.811], [2.141, 2.99, 17.574], [6.663, 2.843, 20.265], [4.296, 4.586, 23.448], [5.592, 9.834, 23.816], [2.725, 6.229, 18.563], [9.418, 6.336, 20.088], [2.831, 1.086, 22.049], [9.39, 2.841, 20.001], [4.296, 8.085, 23.448], [1.198, 4.828, 18.029], [9.062, 8.01, 18.322], [0.115, 1.142, 19.741], [2.827, 4.591, 22.052], [0.349, 6.336, 23.812], [7.963, 9.686, 18.494], [0.302, 1.092, 21.854], [4.297, 1.085, 23.446], [6.199, 1.785, 18.008], [1.369, 2.922, 20.066], [8.08, 1.084, 22.059], [7.884, 6.347, 18.648], [3.15, 2.837, 23.862], [3.15, 6.339, 23.867], [5.499, 9.602, 15.949], [3.492, 2.802, 16.087], [9.712, 4.697, 16.023], [1.218, 8.229, 17.834], [0.475, 2.846, 16.389], [5.953, 6.278, 10.478], [0.014, 6.847, 16.142], [0.527, 8.238, 16.346], [3.401, 1.478, 14.378], [9.074, 4.65, 18.256], [9.934, 0.813, 12.408], [9.715, 4.899, 13.909], [9.321, 1.117, 16.109], [3.523, 1.995, 12.385], [10.187, 9.493, 16.27], [4.075, 2.673, 19.734], [3.702, 9.87, 14.386], [3.739, 4.593, 18.066], [6.827, 6.544, 15.446], [5.794, 3.324, 16.283], [1.743, 8.455, 15.359], [9.479, 2.896, 12.202]]}, "structure_after_r2SCAN": {"cell_angstrom": [10.5, 10.5, 29.0], "elements": "O Si Si O O Si Si O O Si O O O O O O Si Si O O O O O Si O O O O O Si O O Si Si Si O O O O O Si O Si O O Si O Si O O O O O O Si Si Si O Si O Si O O O O O Si Si Si O O O O O O O Hf O O Hf Hf O Hf O Hf O O Hf O O O Hf O O Hf O Hf O O Hf O O O O Hf O O O Hf Hf O O O Hf O Hf O Hf O O O Hf O Hf O Hf O O O Hf O O Hf O O Hf O Hf O O O Hf O O Lu O Lu O O O O P Lu O Lu O Lu O O O O O P Lu O O", "tags": "0111011010010010000011001111000001011000110100110100011000110100110110001221211212112121121222211112112222122112222121112112211212111221221121221111111111111111111111", "positions_angstrom": [[3.617, 1.126, 7.255], [7.013, 1.268, 13.693], [6.435, 1.462, 10.605], [7.508, 0.727, 9.677], [2.63, 7.328, 5.428], [9.486, 4.773, 12.407], [3.54, 1.199, 11.059], [6.095, 4.151, 5.665], [6.798, 8.09, 12.168], [1.507, 3.139, 6.051], [9.418, 0.23, 5.882], [1.92, 8.114, 9.953], [2.141, 4.634, 5.812], [0.182, 6.115, 5.874], [8.548, 1.574, 14.066], [10.441, 2.784, 5.718], [6.279, 2.517, 5.855], [1.749, 6.162, 6.204], [7.219, 9.412, 6.733], [8.988, 1.961, 7.805], [6.178, 2.956, 10.03], [6.958, 1.613, 12.12], [2.459, 2.173, 5.154], [8.832, 9.543, 6.834], [5.696, 7.818, 15.475], [4.297, 8.297, 10.946], [8.522, 7.419, 10.52], [2.198, 8.459, 12.717], [9.32, 8.074, 6.438], [2.61, 7.685, 8.524], [4.846, 8.746, 6.195], [6.202, 2.205, 7.454], [6.778, 5.261, 6.655], [7.709, 8.976, 13.195], [9.443, 6.507, 6.81], [10.031, 1.097, 10.264], [6.695, 10.128, 13.848], [1.699, 2.822, 7.646], [9.465, 6.393, 8.441], [7.808, 2.2, 5.403], [2.303, 9.638, 13.88], [7.965, 5.43, 12.058], [3.26, 8.761, 5.971], [1.422, 0.509, 13.705], [5.09, 1.649, 5.138], [9.194, 1.832, 6.18], [2.795, 1.856, 9.786], [2.767, 8.769, 11.219], [9.324, 9.931, 8.333], [10.332, 5.494, 11.013], [3.969, 6.852, 8.837], [2.619, 8.9, 7.449], [6.53, 4.688, 8.155], [9.01, 9.682, 12.667], [7.294, 6.753, 11.421], [3.077, 2.262, 8.282], [6.088, 8.315, 7.101], [6.265, 6.781, 6.611], [9.612, 6.429, 9.992], [2.642, 10.356, 11.195], [3.602, 1.123, 5.624], [5.819, 1.977, 14.572], [8.343, 5.433, 6.311], [1.749, 6.509, 7.812], [5.021, 0.686, 10.589], [7.829, 6.663, 16.358], [5.746, 3.326, 8.532], [9.024, 0.866, 9.068], [5.108, 7.488, 9.796], [5.972, 8.356, 8.734], [3.092, 10.142, 5.121], [4.138, 3.494, 8.382], [4.141, 10.683, 19.428], [0.247, 8.812, 21.59], [0.296, 10.563, 23.544], [9.088, 1.76, 18.029], [1.662, 10.561, 22.07], [6.397, 5.087, 17.936], [6.406, 5.551, 14.7], [6.91, 3.554, 22.088], [-0.066, 8.825, 19.546], [5.499, 1.809, 21.6], [7.925, 3.551, 18.336], [6.435, 8.83, 17.957], [9.502, 5.305, 23.18], [1.406, 7.108, 19.897], [8.354, 10.559, 23.61], [0.009, 5.267, 19.511], [1.604, 1.755, 17.996], [8.022, 5.304, 21.801], [3.726, 8.662, 17.928], [6.91, 7.055, 22.088], [3.097, 10.559, 23.604], [8.356, 7.058, 23.61], [1.661, 3.56, 22.067], [7.468, 10.792, 16.382], [5.166, 8.762, 19.481], [3.833, 0.624, 16.588], [8.171, 3.593, 16.241], [6.914, 10.556, 22.084], [1.443, 10.436, 19.875], [6.638, 10.603, 19.892], [5.54, 3.554, 23.56], [5.495, 5.304, 21.602], [1.66, 7.061, 22.07], [2.776, 8.812, 21.786], [6.577, 7.069, 19.922], [8.025, 8.806, 21.796], [9.5, 8.807, 23.18], [5.057, 5.132, 19.418], [4.081, 6.966, 19.75], [5.496, 8.8, 21.601], [8.355, 3.554, 23.613], [9.502, 1.808, 23.179], [5.541, 7.053, 23.56], [2.707, 10.499, 18.056], [0.245, 5.31, 21.588], [5.311, 1.88, 19.497], [7.893, 7.743, 14.287], [9.442, 10.57, 19.758], [0.298, 3.56, 23.545], [2.279, 3.693, 17.424], [6.589, 3.56, 20.013], [4.243, 5.308, 23.182], [5.54, 10.557, 23.551], [2.654, 6.982, 18.31], [9.371, 7.04, 19.83], [2.779, 1.809, 21.784], [9.386, 3.509, 19.779], [4.244, 8.808, 23.182], [1.149, 5.53, 17.752], [8.976, 8.735, 18.089], [0.126, 1.815, 19.488], [2.775, 5.313, 21.786], [0.296, 7.058, 23.546], [7.906, 10.432, 18.248], [0.25, 1.814, 21.588], [4.245, 1.807, 23.18], [6.314, 2.262, 17.821], [1.371, 3.647, 19.817], [8.027, 1.807, 21.793], [7.869, 7.046, 18.378], [3.098, 3.56, 23.596], [3.098, 7.062, 23.601], [5.54, 9.917, 15.847], [3.636, 3.359, 15.974], [9.862, 5.298, 15.919], [1.183, 8.816, 17.678], [0.589, 3.454, 16.216], [6.041, 6.362, 10.482], [-0.115, 7.503, 15.985], [0.527, 8.832, 16.175], [3.486, 1.735, 14.439], [9.022, 5.315, 18.085], [10.042, 1.105, 12.341], [9.926, 5.334, 13.829], [9.504, 1.805, 15.919], [3.567, 2.086, 12.376], [10.312, 10.156, 16.082], [4.024, 3.342, 19.226], [3.83, 10.091, 14.173], [3.667, 5.364, 17.825], [6.876, 6.921, 15.176], [5.912, 3.767, 15.967], [1.819, 8.875, 15.291], [9.708, 3.227, 12.217]]}, "run_times": ["melt and quench of 2 cells with the learned potential PET-MAD, 64 runs (166 atoms): 4,031 to 7,036 s each on 4 vCPUs (AMD EPYC).", "r²SCAN relaxation, 126 runs (166 atoms): 109 to 1,159 s each on 16 vCPUs (AMD EPYC, Intel Xeon).", "HSE06 single point, 4 runs (166 atoms): 487 to 1,197 s each on 16 vCPUs (AMD EPYC, Intel Xeon)."]}